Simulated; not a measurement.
{"formula": "HfTiRhIr", "space_group": "F-43m", "property": "Bader charges", "method": {"name": "r²SCAN, with Bader's analysis of the density", "program": "our DFT code", "known_error": "In our tests on over 100 crystals, our DFT code's and VASP's mean charges of an element differed by 0.01 e in the median, and by about 0.3 e at most, in perchlorates, where our DFT code's match a calculation with all the electrons."}, "notes": ["A Bader charge is not an oxidation state: in a salt it's usually smaller, and in an alloy it also counts how the atoms share the space.", "Our own script averages the atoms' charges, and gives any maximum of the density on a bond between two like atoms of a non-metal or metalloid to those atoms.", "Electrons between the atoms, as in an electride, count as an atom's unless the density has a maximum there.", "The values leave out spin–orbit coupling."], "values": {"mean_charges_e": {"Hf": 1.71, "Ti": 1.5, "Rh": -1.23, "Ir": -1.98}, "mean_basin_volumes_Å3": {"Hf": 12.3, "Ti": 9.7, "Rh": 19.3, "Ir": 23.2}}, "structure": {"cell": {"a": 6.366}, "sites": [["Hf", "4a", 0, 0, 0], ["Ti", "4b", 0.5, 0.5, 0.5], ["Rh", "4c", 0.25, 0.25, 0.25], ["Ir", "4d", 0.75, 0.75, 0.75]], "relaxed_in": "r²SCAN", "starting_structure": "a calculated one from the Alexandria database"}, "ground_state": {"method": "r²SCAN", "program": "our DFT code", "energy_above_hull_meV_per_atom": 94, "magnetic_order": "none"}, "run_times": {"this_property": ["Our DFT code, r²SCAN single point with Bader charges (4 atoms, 3,456 k-points): 16 s on 4 vCPUs (AMD EPYC)."]}}